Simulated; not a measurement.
{"formula": "C22H28N2O2S2", "space_group": "C2", "property": "spin–orbit splittings at the band edges", "method": {"name": "r²SCAN with spin–orbit coupling", "program": "dft", "known_error": "In our tests on 11 semiconductors with no atom heavier than tellurium, r²SCAN's split-off energies were typically 5% under the measured ones (in Carrier and Wei, arXiv:cond-mat/0403409), while its gaps are usually too narrow, and its spin splittings have had only one test against measurement (Sakano et al., arXiv:1205.3005)."}, "notes": ["The bands, and so the gap, were made self-consistent with spin–orbit coupling, with no atom moved.", "Coordinates of k are in the reciprocal axes of the conventional cell.", "The remaining notes are on the crystal's structure and ground state.", "In a crystal of molecules, the gap in r²SCAN+rVV10 was typically 35 to 45% narrower than by G₀W₀ in our tests."], "values": {"r²SCAN_gap_without_the_coupling_eV": 3.18, "r²SCAN_gap_with_the_coupling_eV": 3.18, "valence_top_at": "zone-boundary point k = (1, 0, 0)", "conduction_bottom_at": "near k = (0.99, 0.26, −0.5)", "valence_spin_splitting_meV": 0, "valence_spin_splitting_coefficient_α_eV_Å": "under 0.05", "conduction_spin_splitting_meV": 0, "conduction_spin_splitting_coefficient_α_eV_Å": "under 0.05"}, "structure": {"cell": {"a": 19.593, "b": 8.763, "c": 5.925, "beta": 91.25}, "sites": [["C", "4c", 0.0622, 0, 0.2536], ["C", "4c", 0.0671, 0.5429, 0.7636], ["C", "4c", 0.0851, 0.6772, 0.6556], ["C", "4c", 0.0955, 0.5087, 0.9754], ["C", "4c", 0.1315, 0.7771, 0.7586], ["C", "4c", 0.1346, 0.0521, 0.2043], ["C", "4c", 0.1419, 0.6082, 0.0772], ["C", "4c", 0.1588, 0.1872, 0.3504], ["C", "4c", 0.1608, 0.7429, 0.9688], ["C", "4c", 0.2122, 0.8483, 0.0786], ["C", "4c", 0.2351, 0.0015, 0.4146], ["H", "4c", 0.0308, 0.4647, 0.685], ["H", "4c", 0.0503, 0.8916, 0.1708], ["H", "4c", 0.0567, 0.9855, 0.4359], ["H", "4c", 0.0638, 0.7039, 0.4898], ["H", "4c", 0.0808, 0.4046, 0.0607], ["H", "4c", 0.1176, 0.25, 0.4298], ["H", "4c", 0.1377, 0.0806, 0.0242], ["H", "4c", 0.1456, 0.8815, 0.6734], ["H", "4c", 0.164, 0.5827, 0.2425], ["H", "4c", 0.1893, 0.2662, 0.2502], ["H", "4c", 0.2323, 0.9277, 0.9516], ["H", "4c", 0.2217, 0.5473, 0.6811], ["H", "4c", 0.2551, 0.7814, 0.1469], ["H", "4c", 0.2461, 0.4207, 0.4583], ["O", "4c", 0.2003, 0.1199, 0.5247], ["N", "4c", 0.1834, 0.9311, 0.2673], ["S", "4c", -0.002, 0.1406, 0.1722]], "relaxed_in": "r²SCAN+rVV10", "starting_structure": "a measured one from the Crystallography Open Database"}, "ground_state": {"method": "r²SCAN+rVV10", "program": "dft", "energy_above_hull_meV_per_atom": 185, "magnetic_order": "none"}, "notes_on_the_results": {"notes": ["Without the coupling, neither edge is a threefold level that lies clear of the other bands, so no split-off energy is given.", "Spins at the valence edge: the band's two branches lie within 1 meV of each other. Near the zone-boundary point k = (1, 0, 0) they have no splitting that is linear in k, or one with a coefficient under 0.05 eV Å.", "Spins at the conduction edge: the band's two branches lie within 1 meV of each other. Near the zone-boundary point k = (1, 0, −0.5) they have no splitting that is linear in k, or one with a coefficient under 0.05 eV Å. The fit gives about 0.011, which is too small to be resolved here.", "The remaining notes are on the crystal's structure and ground state.", "Its volume ends 7% smaller than in the measured structure from which it began. The calculation leaves out thermal and zero-point expansion."]}, "run_times": {"this_property": ["r²SCAN single point, 2 runs (56 atoms): 10 s (24 k-points) and 31 s (96 k-points) on 16 vCPUs.", "r²SCAN single point with band energies, 2 runs (56 atoms, 24 k-points): 25 s (bands at 49 k-points) and 29 s (bands at 68 k-points) on 16 vCPUs (AMD EPYC).", "r²SCAN+SOC single point with band energies (56 atoms, 24 k-points, with a search for the band edges over many further k-points): 1.8 min on 16 vCPUs (AMD EPYC).", "Together these used 54 vCPU-minutes."]}}